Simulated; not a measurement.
{"series": "Guests making the same hops into vacancies of amorphous Ti₃₅Al₁₅N₅₀, in which only the guest changes", "guest": "Na", "host": "amorphous Ti₃₅Al₁₅N₅₀", "what": "One Na atom on a site of Ti, hopping into a vacancy of that site's element beside it. A real glass needn't diffuse by vacancies, which can close up, above all when it's warm.", "method": "Plane-wave PAW DFT in our DFT code, in neutral cells at the host's own lattice, with a Gaussian smearing of 0.1 eV and no vibrational terms. r²SCAN relaxed the atoms to about 0.025 eV/Å, and ran climbing-image elastic bands to 0.06, at the one k-point (¼, ¼, ¼) and without the program's default test that a top has only one unstable direction. Its energies are single points with a search for lower electronic states, on a shifted 2×2×2 mesh, with a smooth cutoff centred on 510 eV, and are extrapolated to no smearing. PBEsol and RPBE have the same structures, scaled to the host's volume in that functional, with no relaxation or search of their own, so a very low barrier can come out negative. They start from r²SCAN's state, or for a foreign guest from V to Ni afresh, with a moment on it.", "search": "The learned potential PET-MAD-S 1.6 tried 24 random vacancies, each with up to three of its nearest like atoms. 23 stayed open at both ends of a hop with a barrier, and each took its easiest such hop. r²SCAN ran 12 of them for the host's own atom, and these are among those that it confirmed. So they aren't a fair sample of all its sites, and probably favour that atom over a guest. A guest starts from that atom's band. The potential also relaxed three bowed paths for it, and r²SCAN ran the lowest that went another way, if that was about as low. Other neighbours' hops, and the vacancy's way back round the guest, weren't tried.", "definitions": "The substitution energy is that of exchanging a host atom for the guest, with both elements as reservoirs. It and the binding count from any lower state to which the host relaxed once its atom was put back (host_settled_by_eV). A vacancy's formation energy is against its own element too. The binding is positive where the guest makes the vacancy cheaper to form. The barrier is the path's top over its start. The activation over the host's own atom is the guest's barrier, less that atom's on the same hop and less the binding. An element's reference is its crystal, relaxed in each functional: body-centred cubic Na; hexagonal close-packed Ti. A rate is (kT/h) exp(−barrier/kT), with that prefactor assumed, for a guest that is already at the start. It ignores the hop back, and so is no rate of diffusion. Neighbours lie within 0.45 Å of the sum of the two covalent radii. Charges and volumes are Bader's, and are null where the program warned of unstable basins at or beside the guest, and for Be, whose charges proved erratic. Moments are Hirshfeld's, and in a host that is otherwise no magnet a small one on the cell alone may be an artefact. atoms_near lists those within 3.6 Å of the guest, by their x, y and z from it in Å. band is at the one k-point, and gives each image's distance of the guest from its start in Å, and its energy in eV. Of the other bands, an unfinished one was usually stopped as too high, so its top is no saddle, and one to no well ends under 0.05 eV below its top. band's_warnings are the program's own codes. estimated_change_at_a_relaxed_volume_eV comes from the pressures and the bulk modulus, and isn't included in any value.", "lab_check": "This sort of host hasn't been checked. In metallic glasses, changes between guests in the main method's mean activation over the host's own atom missed those in measured activation energies of diffusion by 105% of their size.", "known_errors": "Sites differ, and one guest's barriers in one host scatter by a median 60% of their mean. A missed path leaves a barrier too high. Twice as many bowed paths from another seed moved 48 barriers by a mean of 0.000 eV (0.0% of their mean size). Going from the one k-point to the mesh moved 1309 barriers of voids and vacancies by a mean of 0.05 eV (5% of their mean size), and a 3×3×3 mesh then moved 16 voids' barriers by a mean of 0.02 eV (1% of their mean size). VASP's r²SCAN, on the same structures, differed from 23 barriers by a mean of 0.005 eV (0.5% of their mean size). The test of a top's order left 13 voids' barriers unchanged, 12 of them in metallic glasses. Three more, in trial cells of nitrides, gave no comparison, as the repeat found a lower start. No larger cell was tried.", "the_host": {"cells": "3 periodic cells with no surface, chosen from four or five for a low energy and no strong Bragg peak, though so small a cell can be partly ordered or demixed. Learned potentials quenched them from the melt (NEP89, under 1 GPa, at about 400 K/ps; PET-MAD-S 1.6 at about 200 K/ps), with springs to keep hot anions from pairing. The learned PET-MAD-S 1.6 annealed each briefly and kept whichever of 430 or more local disturbances, swaps of unlike atoms among them, lowered it, and r²SCAN relaxed it to about zero stress. Such a glass can still settle further, and a deposited film can be more porous, less pure or crystalline.", "atoms_in_a_cell": {"Al": 18, "N": 60, "Ti": 42}, "in_r²SCAN_without_spin": {"density_g_cm3": 4.16, "one_cell's_rough_bulk_modulus_GPa": 170, "states_at_the_Fermi_level_per_eV_and_atom": 0.29, "mean_Bader_charges_e": {"Al": 2.34, "N": -1.94, "Ti": 1.77}}}, "over_the_hops": {"on_Ti_sites": {"substitution_energy_eV": {"count": 4, "mean": {"r²SCAN": 1.9, "PBEsol": 2.34, "RPBE": 1.88}, "r²SCAN's_range": [1.51, 2.18], "r²SCAN's_standard_error": 0.16, "methods'_agreement_beyond_0.05_eV": {"on_each_member's_sign": {"agree": 4, "disagree": 0}, "on_each_pair's_order": {"agree": 5, "disagree": 0, "too_close_to_tell": 1}}}, "binding_to_the_vacancy_eV": null, "barrier_eV": {"count": 1, "mean": {"r²SCAN": 0.21, "PBEsol": 0.2, "RPBE": 0.15}, "methods'_agreement_beyond_0.05_eV": {"on_each_member's_sign": {"agree": 1, "disagree": 0}}}, "activation_over_the_host's_own_atom_eV": null}}, "hops": [{"hop": 1, "cell": 1, "between_sites_of": "Ti", "no_barrier": "From both sites the guest relaxed to within 1 Å of one place, so it makes no hop between them.", "no_binding": "The guest's places with and without the vacancy are 1.4 Å apart, so the difference between two sites might count as binding.", "doubts": ["At the start, the guest lies over 1 Å from its place in the hop of the host's own atom."], "substitution_energy_eV": {"r²SCAN": 1.51, "PBEsol": 1.93, "RPBE": 1.52}, "barrier_of_the_host's_own_atom_eV": {"r²SCAN": 0.31, "PBEsol": 0.4, "RPBE": 0.37}, "vacancy's_formation_energy_with_no_guest_eV": {"r²SCAN": 3.22, "RPBE": 2.9}, "in_r²SCAN": {"with_no_vacancy": {"distance_from_the_site_Å": 0.5, "neighbours": {"Al": {"count": 1, "shortest_Å": 2.8, "mean_Å": 2.8}, "N": {"count": 5, "shortest_Å": 2.18, "mean_Å": 2.45}, "Ti": {"count": 8, "shortest_Å": 2.89, "mean_Å": 3.13}}, "charge_e": 0.82, "volume_Å³": 7.7, "moment_μB": 0.0}, "at_the_start": {"neighbours": {"Al": {"count": 2, "shortest_Å": 3.0, "mean_Å": 3.06}, "N": {"count": 4, "shortest_Å": 2.23, "mean_Å": 2.42}, "Ti": {"count": 6, "shortest_Å": 3.07, "mean_Å": 3.32}}, "charge_e": 0.85, "volume_Å³": 8.4, "moment_μB": 0.0, "atoms_near": "N 0.95 1.29 1.55; N -2.28 0.28 -0.48; N 0.00 -2.14 -1.03; N 0.33 -1.66 2.13; N -0.34 2.25 -1.89; Al -1.64 0.80 -2.38; Ti -0.35 -2.95 0.75; Ti 0.42 0.09 3.08; Al 0.53 -1.41 -2.73; N 1.56 0.12 -2.84; Ti 1.62 2.00 -2.09; Al -1.75 -2.17 -1.83; Ti -0.28 2.63 2.15; N 3.18 -0.78 0.93; Ti 2.79 1.01 1.77; Ti -3.38 -1.04 0.29"}}}, {"hop": 2, "cell": 1, "between_sites_of": "Ti", "no_binding": "Beside the vacancy the guest led to an arrangement that is lower for the host's own atom too, and that gain would count as binding.", "doubts": ["Some of these results are doubtful; see the notes after them."], "barrier_eV": {"r²SCAN": 0.21, "PBEsol": 0.2, "RPBE": 0.15}, "end_over_start_eV": {"r²SCAN": -0.37, "PBEsol": -0.42, "RPBE": -0.35}, "substitution_energy_eV": {"r²SCAN": 2.15, "PBEsol": 2.53, "RPBE": 2.19}, "barrier_of_the_host's_own_atom_eV": {"r²SCAN": 0.92, "PBEsol": 0.98, "RPBE": 0.81}, "log10_of_the_hop's_rate_per_s": {"100 °C": {"r²SCAN": 10.1, "PBEsol": 10.2, "RPBE": 10.9, "spread": 0.8}, "400 °C": {"r²SCAN": 11.6, "PBEsol": 11.6, "RPBE": 12.1, "spread": 0.5}}, "in_r²SCAN": {"with_no_vacancy": {"distance_from_the_site_Å": 0.1, "neighbours": {"Al": {"count": 2, "shortest_Å": 2.76, "mean_Å": 2.83}, "N": {"count": 4, "shortest_Å": 2.3, "mean_Å": 2.4}, "Ti": {"count": 7, "shortest_Å": 2.92, "mean_Å": 3.34}}, "charge_e": 0.82, "volume_Å³": 8.0, "moment_μB": 0.0, "cell's_moment_μB": 0.0}, "at_the_start": {"neighbours": {"Al": {"count": 2, "shortest_Å": 2.78, "mean_Å": 2.86}, "N": {"count": 3, "shortest_Å": 2.23, "mean_Å": 2.33}, "Ti": {"count": 5, "shortest_Å": 2.9, "mean_Å": 3.25}}, "charge_e": 0.81, "volume_Å³": 8.4, "moment_μB": 0.0, "cell's_moment_μB": 0.8, "atoms_near": "N 1.23 0.12 1.86; N -0.56 0.93 -2.05; N -1.50 1.67 0.94; Al -1.52 -2.30 -0.30; Ti -0.96 2.56 -0.97; Al 2.68 -0.72 0.99; Ti -1.28 0.78 2.79; N 2.31 -2.20 -0.05; Ti -0.78 -0.73 -3.00; Ti 1.09 -2.83 -1.37; Al 2.69 2.21 -0.24; N 1.62 2.89 1.16; N 2.23 1.87 -2.11"}, "at_the_top": {"neighbours": {"Al": {"count": 2, "shortest_Å": 2.8, "mean_Å": 2.8}, "N": {"count": 3, "shortest_Å": 2.25, "mean_Å": 2.35}, "Ti": {"count": 4, "shortest_Å": 2.93, "mean_Å": 3.06}}, "charge_e": 0.81, "volume_Å³": 8.2, "moment_μB": 0.0, "cell's_moment_μB": 0.4, "atoms_near": "N 0.95 0.21 2.03; N -0.66 0.99 -1.92; N -1.61 1.66 1.02; Al -1.66 -2.25 -0.11; Al 2.49 -0.63 1.15; N 2.06 -2.08 0.11; Ti -1.03 2.62 -0.85; Ti -1.11 0.76 2.74; Ti -0.87 -0.69 -2.88; Ti 0.91 -2.79 -1.22; Al 2.56 2.27 -0.18; N 0.96 -1.59 -2.93; N 2.09 1.93 -2.05; N 1.53 2.99 1.21"}, "moving_most_across_the_top": "Ti, 3.0 Å from the guest", "at_the_end": {"neighbours": {"Al": {"count": 5, "shortest_Å": 2.77, "mean_Å": 3.06}, "N": {"count": 5, "shortest_Å": 2.21, "mean_Å": 2.47}, "Ti": {"count": 4, "shortest_Å": 2.95, "mean_Å": 3.24}}, "charge_e": 0.84, "volume_Å³": 7.9, "moment_μB": 0.0, "cell's_moment_μB": 0.3}, "jump_Å": 3.2, "neighbours_left_behind": 7, "other_atoms_that_moved_over_1_Å": [], "band": [[0.0, 0.0], [0.1, 0.07], [0.2, 0.13], [0.5, 0.08], [0.9, -0.04], [1.6, -0.15], [2.2, -0.24], [2.7, -0.35], [3.2, -0.45], [3.2, -0.47]], "moved_with_spin": false, "rise_in_the_cell's_pressure_from_start_to_top_GPa": 0.38, "estimated_change_at_a_relaxed_volume_eV": {"barrier": -0.01}}, "notes_on_the_results": {"doubts": ["At the start, a host atom lies over 1 Å from its place in the hop of the host's own atom."]}}, {"hop": 3, "cell": 2, "between_sites_of": "Ti", "no_barrier": "From both sites the guest relaxed to within 1 Å of one place, so it makes no hop between them.", "no_binding": "The guest's places with and without the vacancy are 2.5 Å apart, so the difference between two sites would count as binding.", "doubts": ["At the start, the guest lies over 1 Å from its place in the hop of the host's own atom."], "substitution_energy_eV": {"r²SCAN": 1.76, "PBEsol": 2.33, "RPBE": 1.67}, "barrier_of_the_host's_own_atom_eV": {"r²SCAN": 0.62, "PBEsol": 0.72, "RPBE": 0.52}, "vacancy's_formation_energy_with_no_guest_eV": {"r²SCAN": 2.84, "PBEsol": 3.07, "RPBE": 2.36}, "in_r²SCAN": {"with_no_vacancy": {"distance_from_the_site_Å": 0.9, "neighbours": {"Al": {"count": 1, "shortest_Å": 2.74, "mean_Å": 2.74}, "N": {"count": 5, "shortest_Å": 2.12, "mean_Å": 2.37}, "Ti": {"count": 8, "shortest_Å": 2.58, "mean_Å": 3.09}}, "charge_e": 0.82, "volume_Å³": 7.0, "moment_μB": 0.0, "cell's_moment_μB": 0.2}, "at_the_start": {"neighbours": {"Al": {"count": 1, "shortest_Å": 3.14, "mean_Å": 3.14}, "N": {"count": 4, "shortest_Å": 2.22, "mean_Å": 2.34}, "Ti": {"count": 7, "shortest_Å": 2.92, "mean_Å": 3.16}}, "charge_e": 0.84, "volume_Å³": 8.0, "moment_μB": 0.0, "cell's_moment_μB": 0.9, "atoms_near": "N 1.74 0.73 1.18; N -1.26 1.81 0.68; N -1.73 -0.29 -1.50; N 1.01 1.46 -1.81; N -1.69 -1.75 1.47; Ti 2.58 1.07 -0.85; N 2.56 -1.30 -0.74; Ti -2.42 -1.73 -0.26; Ti -2.71 1.17 -0.45; Ti 2.82 -0.79 1.09; Al 0.83 1.01 2.85; Ti -0.93 -1.88 -2.48; Ti -1.22 1.01 -2.95; N -1.19 -3.16 -0.86; Ti -0.50 -3.30 1.15; Al -1.11 3.40 -0.26"}}}, {"hop": 4, "cell": 3, "between_sites_of": "Ti", "no_barrier": "From both sites the guest relaxed to within 1 Å of one place, so it makes no hop between them.", "no_binding": "The guest's places with and without the vacancy are 1.1 Å apart, so the difference between two sites might count as binding.", "substitution_energy_eV": {"r²SCAN": 2.18, "PBEsol": 2.56, "RPBE": 2.15}, "barrier_of_the_host's_own_atom_eV": {"r²SCAN": 0.59, "PBEsol": 0.45, "RPBE": 0.56}, "vacancy's_formation_energy_with_no_guest_eV": {"r²SCAN": 2.75, "PBEsol": 3.31, "RPBE": 2.3}, "in_r²SCAN": {"with_no_vacancy": {"distance_from_the_site_Å": 0.1, "neighbours": {"Al": {"count": 4, "shortest_Å": 2.7, "mean_Å": 2.85}, "N": {"count": 5, "shortest_Å": 2.23, "mean_Å": 2.29}, "Ti": {"count": 5, "shortest_Å": 2.78, "mean_Å": 3.21}}, "charge_e": 0.82, "volume_Å³": 6.7, "moment_μB": 0.0, "cell's_moment_μB": 1.8}, "at_the_start": {"neighbours": {"Al": {"count": 4, "shortest_Å": 2.93, "mean_Å": 3.11}, "N": {"count": 4, "shortest_Å": 2.32, "mean_Å": 2.33}, "Ti": {"count": 5, "shortest_Å": 3.12, "mean_Å": 3.29}}, "charge_e": 0.85, "volume_Å³": 8.1, "moment_μB": 0.0, "cell's_moment_μB": 0.9, "atoms_near": "N 0.83 0.18 2.16; N 2.08 1.02 -0.19; N -1.00 -1.84 -1.02; N -0.49 2.06 -0.97; Al 1.87 1.58 1.60; Al -2.62 -1.04 -1.32; Ti 1.43 2.65 -0.85; Al -0.70 -0.44 3.01; N -3.14 0.17 0.04; N -1.60 1.92 1.93; Ti -0.14 -1.19 -2.98; N 1.59 -1.92 -2.04; N 0.35 -3.15 0.79; Al -1.57 2.87 0.29; Ti -1.60 -2.76 0.85; Ti 0.41 -3.07 -1.17; Ti 1.85 -1.30 2.65; N -2.25 -1.44 2.27"}}}], "run_times": ["r²SCAN relaxations and elastic bands in our DFT code, for a hop into a vacancy, 4 runs (119 atoms): 36 to 44 s each on one H200.", "searches for lower electronic states, and single points in r²SCAN, PBEsol and RPBE, in our DFT code, 6 runs (119 to 120 atoms): 34 to 154 s each on one H200.", "a search for paths on the learned potential PET-MAD-S 1.6, 4 runs (119 atoms): 50 to 442 s each on 4 vCPUs (Intel Xeon).", "r²SCAN relaxations and elastic bands in our DFT code, for a hop into a vacancy, 4 runs (119 atoms): 17 to 31 s each on one H100.", "searches for lower electronic states, and single points in r²SCAN, PBEsol and RPBE, in our DFT code, 9 runs (119 to 120 atoms): 35 to 124 s each on one H100.", "r²SCAN relaxations in our DFT code, of a guest on the host's site, 4 runs (120 atoms): 180 to 400 s each on 8 vCPUs (Intel Xeon).", "r²SCAN relaxation of an element's crystal in our DFT code, 2 runs (1 to 2 atoms): 8 to 12 s each on 8 vCPUs (AMD EPYC).", "PBEsol relaxation of an element's crystal in our DFT code, 2 runs (1 to 2 atoms): 6 to 8 s each on 8 vCPUs (AMD EPYC).", "RPBE relaxation of an element's crystal in our DFT code, 2 runs (1 to 2 atoms): 7 to 8 s each on 8 vCPUs (AMD EPYC)."]}